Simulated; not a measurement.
{"formula": "C5H4N2O5Pb", "space_group": "P2_1/c", "property": "refractive index and optical absorption", "method": {"name": "r²SCAN+rVV10 by independent particles, moved to HSE06's gap, without excitons, local fields, phonons or spin–orbit coupling", "program": "dft", "known_error": "In our tests on 54 crystals with direct gaps over 1.2 eV, it missed the refractive index measured below the gap by 3% on average, while Abbe numbers were about a quarter too high, and absorption near the edge was often only half the measured."}, "notes": ["Local fields, which are strong in a molecule or a molecular ion, would lower the index most along its bonds, and can halve the birefringence, though they hardly changed a carbonate's. If p, d or f levels of Pb form a band edge, spin–orbit coupling mixes them, which can brighten a weak or forbidden transition, though not one that parity forbids, and can shrink the spread between polarisations.", "The remaining notes are on the crystal's structure and ground state.", "The gap in r²SCAN+rVV10 is typically 20 to 30% too narrow, by our tests."], "structure": {"cell": {"a": 6.974, "b": 15.581, "c": 6.724, "beta": 100.23}, "sites": [["Pb", "4e", 0.231, 0.0763, 0.4822], ["C", "4e", 0.2472, 0.2179, 0.1118], ["C", "4e", 0.3291, 0.6158, 0.1889], ["C", "4e", 0.3416, 0.6529, 0.6977], ["C", "4e", 0.3909, 0.7074, 0.2078], ["C", "4e", 0.4383, 0.2503, 0.2135], ["O", "4e", 0.0483, 0.057, 0.7926], ["O", "4e", 0.1316, 0.2278, 0.5138], ["O", "4e", 0.1567, 0.6019, 0.2107], ["O", "4e", 0.2097, 0.1394, 0.1232], ["O", "4e", 0.4466, 0.5588, 0.1512], ["N", "4e", 0.2545, 0.7294, 0.6557], ["N", "4e", 0.473, 0.163, 0.7205], ["H", "4e", 0.1028, 0.0885, 0.9178], ["H", "4e", 0.0998, -0.0016, 0.8082], ["H", "4e", 0.1094, 0.7405, 0.5934], ["H", "4e", 0.265, 0.5928, 0.6692]], "relaxed_in": "r²SCAN+rVV10", "starting_structure": "a measured one from the Crystallography Open Database"}, "values": {"refractive_index_at_long_wavelengths": 1.83, "electronic_permittivity": 3.35, "refractive_index_at_589_nm": 1.87, "refractive_index_at_589_nm_by_polarisation": {"at 10° from c": 1.67, "nearly perpendicular to the bc plane": 1.97, "along b": 1.97}, "birefringence_at_long_wavelengths": 0.273, "birefringence_at_589_nm": 0.298, "abbe_number": 27, "onset_of_direct_absorption_at_1_per_μm_eV": 4.59, "onset_above_band_gap_eV": 0.03, "onset_of_direct_absorption_at_10_per_μm_eV": 4.77, "direct_absorption_at_589_nm_per_μm": 0, "efficiency_of_an_ideal_solar_cell_0.5_μm_thick_by_direct_absorption_percent": 0.0}, "ground_state": {"method": "r²SCAN+rVV10", "program": "dft", "energy_above_hull_meV_per_atom": 121, "magnetic_order": "none"}, "notes_on_the_results": {"notes": ["Every transition is moved up by 0.99 eV, which makes the least direct gap 4.57 eV, as in HSE06. That is also its band gap, to within 0.02 eV.", "The transition across r²SCAN+rVV10's least direct gap, at Γ, is forbidden or nearly so: its Kane energy 2|p|²/m is under 0.01 eV. The first transition at that point whose mean Kane energy is 1 eV or more lies 0.61 eV higher.", "Some polarisation reaches 1 per μm at 4.57 eV, and at 4.79 eV all of them do, a spread of 0.22 eV. The first polarisation lies at 5° from a and the last nearly perpendicular to the ab plane, 82° apart.", "Up to 12 eV, the mean ε₂, smoothed by 0.1 eV, has peaks of 2.9 at 5.3 eV, 3.6 at 6.5 eV, 3.3 at 7.6 eV and 3.3 at 8.3 eV.", "The onsets share the error of HSE06's gap. In our tests on crystals other than halides to which it gave 4 to 6 eV, HSE06 missed 14 measured band gaps by 0.4 eV on average, nearly always too narrow, and 28 edges of absorption by as much, either way."]}, "run_times": {"this_property": ["HSE06 single point with band energies (68 atoms, 10 k-points, bands at 7 k-points): 70 s on 32 vCPUs (Intel Xeon).", "r²SCAN+rVV10 single point with independent-particle optics (68 atoms, 24 k-points, 326 bands, k·p interpolation between the k-points): 86 s on 16 vCPUs (Intel Xeon).", "r²SCAN+rVV10 single point with independent-particle optics (68 atoms, 24 k-points, 1 k-point for the optics, 105 empty bands): 38 s on 16 vCPUs (AMD EPYC).", "Together these used 70 vCPU-minutes."]}}